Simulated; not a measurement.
{"formula": "GaAl3Sb4", "space_group": "P-43m", "property": "spin–orbit splittings at the band edges", "method": {"name": "r²SCAN with spin–orbit coupling", "program": "dft", "known_error": "In our tests on 11 semiconductors with no atom heavier than tellurium, r²SCAN's split-off energies were typically 5% under the measured ones (in Carrier and Wei, arXiv:cond-mat/0403409), while its gaps are usually too narrow, and its spin splittings have had only one test against measurement (Sakano et al., arXiv:1205.3005)."}, "notes": ["The bands, and so the gap, were made self-consistent with spin–orbit coupling, with no atom moved.", "The remaining notes are on the crystal's structure and ground state.", "Without spin–orbit coupling, a narrow gap in r²SCAN+rVV10 of a compound of Sb, Te, Hg or Tl can be too wide as well as too narrow.", "With spin–orbit coupling a gap in r²SCAN+rVV10 is usually too narrow, so it needn't be nearer the real one than the gap without."], "structure": {"cell": {"a": 6.146}, "sites": [["Ga", "1a", 0, 0, 0], ["Al", "3c", 0, 0.5, 0.5], ["Sb", "4e", 0.2494, 0.2494, 0.2494]], "relaxed_in": "r²SCAN+rVV10", "starting_structure": "an ordered model of a disordered alloy, made by putting other elements into a structure from the Materials Project or the Crystallography Open Database and relaxing it with the learned potential PET-OMat"}, "values": {"r²SCAN_gap_without_the_coupling_eV": 0.79, "r²SCAN_gap_with_the_coupling_eV": 0.59, "valence_top_at": "Γ", "conduction_bottom_at": "R", "valence_split_off_energy_eV": 0.67, "valence_spin_splitting_meV": 0, "conduction_spin_splitting_meV": 0, "conduction_spin_splitting_coefficient_α_eV_Å": "under 0.05"}, "ground_state": {"method": "r²SCAN+rVV10", "program": "dft", "energy_above_hull_meV_per_atom": 2, "magnetic_order": "none"}, "notes_on_the_results": {"notes": ["Without the coupling, the valence edge at Γ is a threefold level. With it, the edge there is fourfold, counting spins, and a twofold level lies 669 meV lower, which is the split-off energy.", "Without the coupling, the conduction edge isn't a threefold level that lies clear of the other bands, so it gets no split-off energy.", "Spins at the valence edge: the band's two branches lie within 1 meV of each other. At Γ the level is fourfold, or nearly, so no one linear coefficient describes it.", "Spins at the conduction edge: the band's two branches lie within 1 meV of each other. Near R they have no splitting that is linear in k, or one with a coefficient under 0.05 eV Å."]}, "run_times": {"this_property": ["r²SCAN single point, 2 runs (8 atoms): 5 s (54 k-points) and 8 s (256 k-points) on 4 vCPUs (AMD EPYC).", "r²SCAN single point with band energies, 2 runs (8 atoms, 5×5×5 k-mesh): 6 s (bands at 4 k-points) and 11 s (bands at 36 k-points) on 4 vCPUs (AMD EPYC).", "r²SCAN+SOC single point with band energies (8 atoms, 54 k-points, with a search for the band edges over many further k-points): 15 s on 16 vCPUs (AMD EPYC).", "Together these used 6.0 vCPU-minutes."]}}